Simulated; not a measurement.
{"formula": "Cs2NiVS4", "space_group": "C2/c", "property": "electric field gradients and quadrupole couplings", "method": {"name": "r²SCAN+rVV10", "program": "our DFT code", "known_error": "In our tests on 74 crystals, none a known magnet or with a U, 83 quadrupole couplings lay typically 10% from the measured ones, but small ones can be far off, and in four salts with nearly degenerate d orbitals Fe's Mössbauer splittings were mostly 1.6 to 3 times too large."}, "notes": ["The gradients are for atoms at rest. Vzz is the tensor's principal value of largest size. A coupling is the size of eQVzz/h, for the isotope's tabulated quadrupole moment Q (Stone, IAEA, INDC(NDS)-0833, 2021). A site's number counts its element's sites in the structure's order.", "The gradient at Ni is less sure than the known error says. In our repeats of gradients over 0.3 × 10²¹ V/m² that passed our other checks, our DFT code's and VASP's sizes differed by over a quarter at 17 of 48 sites of Ni and 12 of 44 of Ir, against 4% of all others.", "The gradients are those of the magnetic state, whose order, uneven filling of the orbitals or slight distortion can give a site a gradient or an asymmetry that the structure's symmetry forbids. Where it makes a site's atoms differ, the largest is given. An NQR line leaves out the hyperfine field of that order, which would split it.", "The remaining notes are on the crystal's structure and ground state.", "r²SCAN's large moments can open a gap in a chalcogenide or pnictide of Fe, Co or Ni that is really a metal, as FeSe is, though a real gap may also be over twice as wide.", "r²SCAN+rVV10 can choose the wrong magnetic order, or give one to a crystal that really has none."], "caution": "Some of these results are doubtful; see the notes after them.", "values": {"sites": {"Cs": {"Vzz_1e21_V_per_m2": 5.8, "asymmetry": 0.3, "isotope": "133Cs", "quadrupole_coupling_size_MHz": 0.481, "highest_NQR_line_MHz": 0.102}, "Ni": {"Vzz_1e21_V_per_m2": -15.8, "asymmetry": 0.25, "isotope": "61Ni", "quadrupole_coupling_size_MHz": 61.7, "highest_NQR_line_MHz": 31.2}, "V": {"Vzz_1e21_V_per_m2": 3.46, "asymmetry": 0.74, "Vzz_axis": "at 90° to its shortest bond (to S)", "isotope": "51V", "quadrupole_coupling_size_MHz": 4.35, "highest_NQR_line_MHz": 0.877}, "S1": {"Vzz_1e21_V_per_m2": 5.56, "asymmetry": 0.84, "isotope": "33S", "quadrupole_coupling_size_MHz": 9.33, "highest_NQR_line_MHz": 5.19}, "S2": {"Vzz_1e21_V_per_m2": -1.73, "asymmetry": 0.7, "isotope": "33S", "quadrupole_coupling_size_MHz": 2.9, "highest_NQR_line_MHz": 1.57}}}, "structure": {"cell": {"a": 13.649, "b": 5.372, "c": 13.752, "beta": 117.78}, "sites": [["Cs", "8f", 0.164, 0.2413, 0.0816], ["Ni", "4e", 0, 0.0043, 0.25], ["V", "4e", 0, 0.4955, 0.25], ["S", "8f", 0.0767, 0.2597, 0.6788], ["S", "8f", 0.1227, 0.2597, 0.3748]], "relaxed_in": "r²SCAN+rVV10", "starting_structure": "a calculated one from the Alexandria database"}, "ground_state": {"method": "r²SCAN+rVV10", "program": "our DFT code", "energy_above_hull_meV_per_atom": 0, "magnetic_order": "antiferromagnetic"}, "notes_on_the_results": {"notes": ["By Löwdin's projections, V's d orbitals hold 3.81 electrons, and dxy + dx²−y² − (dxz + dyz)/2 − dz² is +0.18, with z along the axis of Vzz. These counts move charge from anions to cations, so they compare only between sites with like neighbours, and to about 0.03 electron. A positive imbalance makes Vzz more positive, but uneven p orbitals, which aren't counted, often outweigh it.", "Where the asymmetry is near 1, Vzz's sign and axis say little.", "The remaining notes are on the crystal's structure and ground state.", "The crystal's relaxation began in space group Fddd with 16 atoms in the primitive cell, and didn't keep that symmetry."]}, "run_times": {"this_property": ["Our DFT code, r²SCAN+rVV10 single point with electric field gradients (32 atoms, 56 k-points, spin-polarised): 91 s on 16 vCPUs (AMD EPYC).", "Our DFT code, r²SCAN+rVV10 single point (32 atoms, 56 k-points, spin-polarised): 1.7 min on 16 vCPUs (AMD EPYC).", "Together these used 51 vCPU-minutes."]}}